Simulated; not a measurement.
{"formula": "C20H14F2", "space_group": "P2_1/c", "property": "orbital make-up of the electronic states", "method": {"name": "r²SCAN+rVV10, with Löwdin's projections of the states", "program": "our DFT code", "known_error": "In our tests on 61 crystals, our DFT code and VASP agreed within 0.05 eV on a centre and 1 point on a share nine times in ten, but another choice of orbitals often changes a share by 10 to 60% of itself, and typically moves a centre by 0.1 eV, or by 0.3 for an early metal's d and 0.7 for a metal's p."}, "notes": ["Our DFT code projects the states on free atoms' orbitals, made orthogonal by Löwdin's method, and our own script averages over energy, so counts and shares are approximate.", "A shell's centre is the mean energy of the middle 80% of its filled states, over all its element's atoms, and its marks are the means around their 10% and 90% points. Its count includes its share of the bonds, so a formally empty shell has one too.", "What a shell has below the lowest energy that is counted, as in the 2s bands of N, O and F, is left out, so its count can be short.", "Energies are from the valence-band top, and states are counted down to −12 eV. A shell may have gaps between its marks, so its centre is a mean and needn't be a level. Weight in a distant band can pull a mark far out, and the centre too.", "The shares of the highest filled and the lowest empty state are means over any states that are degenerate with them. Those within 0.3 eV can differ, since a flatter band nearby can outweigh that state.", "The rest of the states lies in shells that aren't named, such as most elements' outer s, or in no orbital, as between the atoms.", "The remaining notes are on the crystal's structure and ground state.", "In a crystal of molecules, the gap in r²SCAN+rVV10 was typically 35 to 45% narrower than by G₀W₀ in our tests."], "values": {"filled_shells": {"C 2p": {"electrons_per_atom": 2.8, "centre_eV": -5.29, "lower_mark_eV": -9.7, "upper_mark_eV": -1.6}, "H 1s": {"electrons_per_atom": 0.7, "centre_eV": -5.93, "lower_mark_eV": -9.8, "upper_mark_eV": -3.6}, "F 2p": {"electrons_per_atom": 5.3, "centre_eV": -6.69, "lower_mark_eV": -9.8, "upper_mark_eV": -3.9}}, "shares_within_0.3_eV_of_the_valence_band_top_percent": {"C 2p": 94, "H 1s": 4, "F 2p": 2, "the rest": 1}, "shares_within_0.3_eV_of_the_conduction_band_bottom_percent": {"C 2p": 94, "H 1s": 3, "the rest": 3}, "shares_of_the_highest_filled_state_percent": {"C 2p": 94, "H 1s": 4, "F 2p": 1, "the rest": 1}, "shares_of_the_lowest_empty_state_percent": {"C 2p": 93, "H 1s": 3, "the rest": 4}}, "structure": {"cell": {"a": 8.133, "b": 12.474, "c": 6.567, "beta": 99.97}, "sites": [["C", "4e", 0.0077, 0.1639, 0.4869], ["C", "4e", 0.0331, 0.1099, 0.6787], ["C", "4e", 0.0804, 0.5017, 0.5604], ["C", "4e", 0.1046, 0.5581, 0.7549], ["C", "4e", 0.1463, 0.6673, 0.1386], ["C", "4e", 0.1946, 0.1063, 0.8065], ["C", "4e", 0.2142, 0.0514, 0.9892], ["C", "4e", 0.2619, 0.5627, 0.8845], ["C", "4e", 0.2778, 0.6156, 0.0695], ["C", "4e", 0.3396, 0.1631, 0.7421], ["H", "4e", 0.112, 0.2031, 0.4359], ["H", "4e", 0.166, 0.7069, 0.2875], ["H", "4e", 0.3152, 0.249, 0.719], ["H", "4e", 0.3379, 0.0491, 0.0818], ["H", "4e", 0.3707, 0.5243, 0.8435], ["H", "4e", 0.3663, 0.1324, 0.5951], ["H", "4e", 0.4518, 0.1542, 0.8589], ["F", "4e", 0.4295, 0.6168, 0.1941]], "relaxed_in": "r²SCAN+rVV10", "starting_structure": "a measured one from the Crystallography Open Database"}, "ground_state": {"method": "r²SCAN+rVV10", "program": "our DFT code", "energy_above_hull_meV_per_atom": 149, "magnetic_order": "none"}, "run_times": {"this_property": ["Our DFT code, r²SCAN+rVV10 single point with density of states (72 atoms, 36 k-points, 315-point k-mesh for the density of states): 2.7 min on 16 vCPUs (Intel Xeon)."]}}